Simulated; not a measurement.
{"formula": "AgBi3O2(PO4)2", "space_group": "P1", "property": "point defect", "of": {"defect": "Pm on Bi's site", "site": ["Bi", "1a", 0.4304, 0.1922, 0.7336]}, "method": {"name": "r²SCAN supercell at one k-point, searched from several starting structures in PBEsol, corrected for its size, and set against HSE06's band edges, with the 4f electrons of Pm held in the core, as many as Pm³⁺ has", "program": "VASP 6.6.1, with our DFT code for the band edges and the permittivity, and pydefect 0.10.1 for the correction", "known_error": "This sort of defect wasn't checked systematically, but donors' levels deeper than 0.1 eV were 0.4 eV from measured ones on average, and anion vacancies' 0.6 eV; any level at which the 4f shell of Pm gains or loses an electron is missing, and so is any charge that needs one; formation energies were 0.5 eV off for Schottky and Frenkel pairs, nearly all in halides, and a like calculation of neutral oxygen vacancies was 0.8 eV off."}, "notes": ["The 4f electrons of Pm are held in the core, so any band edge, level or trapping that they would bring is left out.", "An electron that might trap itself beside it wasn't sought. Only the nearest neighbours are listed, so longer bonds may be left out. In such a compound of Bi, HSE06's gap may be too wide as well as too narrow, and the levels' depths err with it. The edges' error also passes into the formation energies of charged states, and of those with a shallow or localised carrier.", "The remaining notes are on the crystal's structure and ground state.", "r²SCAN puts Cu's and Ag's filled d levels too high, so such a compound's gap is typically 0.8 to 1.5 eV too narrow, and can close.", "With spin–orbit coupling a gap in r²SCAN is usually too narrow, so it needn't be nearer the real one than the gap without."], "caution": "Some of these results are doubtful; see the notes after them.", "values": {"host_band_gap_eV": 3.72, "stable_charges": [0], "further_charges_may_be_stable": true, "transition_levels": [], "formation_energy_with_fermi_level_at_valence_band_top_eV": {"0": 0.3}, "formation_energy_with_fermi_level_in_mid_gap_eV": 0.3, "growth_for_these_energies": {"chemical_potentials_from_elements_at_0_K_eV": {"Pm": -9.56, "Bi": -2.5}, "in_equilibrium_with": ["elemental Ag", "solid AgBi₆O₄(PO₄)₄ (structure by analogy)", "solid Bi₃O₃(PO₄) (structure by analogy)", "solid BiPO₄ from the Materials Project", "solid PmPO₄ (structure by analogy)"]}}, "structure": {"cell": {"a": 5.673, "b": 6.636, "c": 6.885, "alpha": 105.64, "beta": 109.56, "gamma": 99.34}, "sites": [["Ag", "1a", 0, 0, 0], ["Bi", "1a", 0.18, 0.5857, 0.072], ["Bi", "1a", 0.4304, 0.1922, 0.7336], ["Bi", "1a", 0.7499, 0.4104, 0.327], ["P", "1a", 0.3911, 0.6506, 0.6555], ["P", "1a", 0.8098, 0.9665, 0.4295], ["O", "1a", 0.2112, 0.6411, 0.4251], ["O", "1a", 0.2132, 0.5123, 0.7303], ["O", "1a", 0.3527, 0.3189, 0.064], ["O", "1a", 0.5036, 0.8876, 0.8157], ["O", "1a", 0.5965, 0.0818, 0.4408], ["O", "1a", 0.6054, 0.5406, 0.6436], ["O", "1a", 0.6696, 0.7254, 0.2754], ["O", "1a", 0.8249, 0.3502, 0.0138], ["O", "1a", 0.9751, 0.0839, 0.3334], ["O", "1a", 0.9912, 0.9746, 0.6555]], "relaxed_in": "r²SCAN", "starting_structure": "a guess, made by putting other elements into another crystal's structure, and relaxing or resizing it with learned potentials"}, "ground_state": {"method": "r²SCAN", "program": "our DFT code", "energy_above_hull_meV_per_atom": 5, "magnetic_order": "none"}, "notes_on_the_results": {"notes": ["Charges from +2 to −2 were calculated, in a supercell of 80 atoms whose images lie 10.8 Å apart. There, at one mean-value k-point, away from Γ, VASP relaxed 20 defect structures with PBEsol, and then, with r²SCAN, the best at each charge that the defect held. A relaxation stops, often at its first step in the second functional, once it is predicted to gain under 4 meV more in the first or 8 meV in the second, and that gain is counted. One that runs out of steps may have up to 50 meV left. The size correction (after Kumagai and Oba) uses a static permittivity of 17 to 32 by axis. Of three sites it is on the one that is lowest at a charge of 0, by 0.08 and 0.89 eV in PBEsol. Its other charges were started only there, and on another site its levels may differ.", "Aligned by the mean electrostatic potential, HSE06's valence-band top lies 0.85 eV below r²SCAN's, and its conduction-band bottom 0.29 eV above r²SCAN's, whose gap is 2.58 eV with the supercell's settings. These values leave out spin–orbit coupling, which narrows the ground state's gap by 0.46 eV. Unless it is said below, a deep level stays put while those edges move, so its depth changes by that edge's shift.", "At a charge of 0, it has 8 O at 2.38 to 2.61 Å, where Bi had 7 O at 2.26 to 2.67 Å. At a charge of −2, it has 8 O at 2.34 to 2.56 Å, where Bi had 7 O at 2.26 to 2.67 Å, and one O atom has moved 0.9 Å away from the defect's site. At a charge of +1 the defect has the localised hole. 71% of its orbital is on one Ag, with 6% on one O nearby. The Ag's 4 bonds to O, of 2.26 to 2.56 Å, shorten by between 0.07 and 0.31 Å. The Ag moves 0.38 Å relative to those neighbours.", "By these energies the crystal can't form from O₂ at 1000 K and 1 bar (−1.10 eV for O), so, of the growths that its competing phases allow, the one that needs the least of that gas is taken, whether or not it is the best. These energies put the crystal 5 meV per atom above its competing phases of other formulas, which is within the functional's error, so it is taken as level with them, which narrows the chemical potentials' range or fixes them.", "The following capture's numbers are only for information, and aren't settled, since the energy of one of its two charges isn't. At a charge of +1 the defect can capture an electron from the conduction-band bottom, which frees 2.74 eV. The atoms then move, by 5.7 amu^½ Å in mass-weighted distance, and give 1.02 eV to phonons, so the emission peaks at 1.72 eV. Of that relaxation, 0.33 eV is the correction for the cell's size, mostly for the ions' polarisation beyond it. The motion and its forces are only those within the cell. By the forces that set off that motion, the phonons' mean energy is 55 meV, and so the Huang–Rhys factor is 19. That makes the band 0.56 eV wide at half its height in the cold, and 0.63 eV at 300 K. The two states' parabolas cross 0.72 eV up, which is the classical barrier to capture without light. Any error in HSE06's gap passes into these energies.", "At a charge of −2, but for the move of the conduction-band bottom to HSE06's, electrons are bound hardly more deeply than in the perfect crystal, if at all, and may lie on the host. So that charge isn't counted. A hole traps itself beside it by 0.98 eV, and in the perfect crystal by 0.95 eV, so the defect hardly binds it, and the energy and levels at a charge of +1 aren't counted. Whether a charge more negative than 0 is stable isn't known, since that turns on an energy that this method can't give.", "These numbers aren't settled, and are only for information. With the Fermi level at the valence-band top, the formation energy came out at 1.46 eV at a charge of +2, −0.68 eV at +1, 3.52 eV at −1 and 6.63 eV at −2. A localised carrier's energy is from an orbital of the distorted cell without it, and moves with its band edge from r²SCAN to HSE06. Counted from the valence-band top, the runs put the level (+1/0) at 0.98 eV and the level (0/−2) at 3.16 eV."]}, "run_times": {"this_property": ["Our DFT code, r²SCAN single point (16 atoms, 48 k-points): 19 s on 4 vCPUs (AMD EPYC).", "Our DFT code, HSE06 single point with band energies (16 atoms, 48 k-points, bands at 3 k-points): 3.0 min on 16 vCPUs (AMD EPYC).", "Our DFT code, r²SCAN single point with band energies (16 atoms, 100 k-points, bands at 4 k-points): 12 s on 16 vCPUs (AMD EPYC).", "Our DFT code, r²SCAN DFPT Γ-point phonons, permittivity and Born charges with their ground state (16 atoms, 80 k-points, further k-points of its own for the field's response): 92 s on 16 vCPUs (AMD EPYC).", "pydefect, finite-size charge corrections, 23 runs: 2 to 5 s each on 4 vCPUs, summing to 69 s.", "Its runs, timed or not, include those on the perfect crystal, and any on an element, but not those behind its hull of competing phases."]}}